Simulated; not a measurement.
{"property": "binding energies and charge levels of a defect pair", "host": "monoclinic ZrO₂", "formula": "ZrO2", "space_group": "P2_1/c", "defect": "F on a site of O next to La on a site of Zr", "symbol": "F_O–La_Zr", "method": "The defects' values and the gaps are calculated by DFT, and not measured. The main ones are the hybrid HSE06's, with PBE0's and r²SCAN's beside them where those were obtained. The program is the DFT code, a plane-wave PAW code, at 420 eV, with one mean-value k-point in each supercell. In every functional the cell is held at r²SCAN's lattice, and the host's sites and the distances between them are r²SCAN's. At each charge r²SCAN relaxed many starts in the small cell (sites, bonds made or broken, spins and random moves), and the best of those in the main cell. HSE06 then relaxed the best few at the charges that might be stable, with further starts where a carrier might settle on one atom. PBE0, whose gap is wider, relaxed HSE06's lowest states again. Charged cells have Kumagai and Oba's correction (Phys. Rev. B 89, 195205), by our own code, with the static permittivity. Band edges are the perfect crystal's in the same functional, a hybrid's from a coarse mesh plus r²SCAN's change to a fine one, and they aren't shifted to the measured gap. As a check of the size, r²SCAN's lowest structures were relaxed again in the large cell. There is no spin–orbit coupling, dispersion term or vibrational energy. Each run's spin is collinear and fixed. Open shells with no net spin were tried only on dangling bonds in a covalent crystal, or where some moments had turned over by themselves. Holes on separate anions were mostly tried only with parallel spins, so their net spin is undecided.", "known_error": "Against 60 measured levels of pairs, most of them in Si and none a deep one in an oxide, this method's HSE06 missed by 0.09 eV on average and by at most 0.42, so close levels or spins may be in the wrong order, and 14 of the 60 came out metastable or at or beyond a band's edge. Against 18 measured binding energies HSE06 missed by 0.21 eV on average and by at most 0.74, nearly always binding too strongly. Other functionals' values weren't checked against measurements. Levels in wide-gap oxides and nitrides are probably less sure, since they move with the share of exact exchange. The large cell moved about 95% of r²SCAN's levels and bindings by 0.09 eV or less, though it tends to move a layered host's further. Searching 61 defects again, with three times the random moves, found a lower state in HSE06 for 5 of them, by 0.2 to 0.5 eV, and at 7 of 183 stable charges.", "definitions": "The two parts are nearest neighbours of their kinds of site, and an interstitial lies beside its partner or on an atom beside it. A binding energy is the separate parts' energy less the pair's, so it's positive where they attract. At a fixed charge the parts share it in the cheapest way that their counted states allow, which may leave a hole (h⁺) or an electron (e⁻) to the crystal. At a given Fermi level each has its own stable charge, and electrons come and go at that level. A neutral defect is the lowest of its neutral state and its charged ones with their carriers given to the crystal, at the band's edge or self-trapped. Each charge has the lowest sites, shape and spin that were found for it, so a level may join states on unlike sites. Levels are thermodynamic. Stable charges, structures and unlabelled values are HSE06's. A level at or just beyond an edge is of a localised state, and may lie inside the real gap, above all where HSE06's is too narrow. Another functional's values are for the same charges, from its own valence band, and may lie outside its own gap. They're left out where no such state was obtained in it, or its lowest isn't counted. A state isn't counted if a carrier has over 30% of its weight spread on the far half of the atoms, so shallow, hydrogen-like levels are missing, and such a donor or acceptor shows as charged across the gap. Nor is one in which the host breaks down at an extreme charge, by joining its anions with more holes than the parts bring or by further atoms leaving their sites, though most that have a milder charge's shape do count, as do most pairs with v_O at +2. Such states weren't searched in full. A state's energy is its cell's less the perfect cell's, with its electrons exchanged at the valence band's top and no reservoir for its atoms. Its nearest atoms are in Å from its middle. An atom's moment is the spin in its share of the cell, which can be a neighbour's dangling bond's. A small v is a vacancy.", "notes_with_values_in_HSE06_unless_they_name_another_method": ["Some of these results are doubtful; see the notes after them."], "band_gap_eV": {"HSE06": 5.21, "PBE0": 5.97, "r2SCAN": 4.16}, "binding_energies": {"at_fixed_charge": [{"reaction": "F_O(+1) + La_Zr(+1) → F_O–La_Zr(+2)", "doubt": "Undecided, since in HSE06 it would move by -0.4 eV with the rearranged states that aren't counted.", "binding_eV": {"HSE06": 0.2, "PBE0": 0.2}}, {"reaction": "F_O(+1) + La_Zr(0) → F_O–La_Zr(+1)", "binding_eV": {"HSE06": 0.26, "PBE0": 0.26, "r2SCAN": 0.26, "r2SCAN_in_the_large_cell": 0.29}}, {"reaction": "F_O(+1) + La_Zr(-1) → F_O–La_Zr(0)", "binding_eV": {"HSE06": 0.47, "PBE0": 0.47, "r2SCAN": 0.44, "r2SCAN_in_the_large_cell": 0.46}}], "by_fermi_level_in_HSE06": [{"fermi_level": "the host's own trapped hole's", "reaction": "F_O(+1) + La_Zr(+2) + e⁻ → F_O–La_Zr(+2)", "doubt": "Undecided, since in HSE06 it would move by -0.3 eV with the rearranged states that aren't counted.", "binding_eV": {"HSE06": 0.1}}, {"fermi_level": "mid-gap", "reaction": "F_O(+1) + La_Zr(-1) → F_O–La_Zr(0)", "binding_eV": {"HSE06": 0.47}}, {"fermi_level": "the conduction band's bottom", "reaction": "F_O(0) + La_Zr(-1) → F_O–La_Zr(0) + e⁻", "binding_eV": {"HSE06": 0.33}}], "between_neutral_defects_in_HSE06": {"binding_eV": {"HSE06": 4.8}, "with_their_carriers_in_the_crystal": []}, "further_apart_in_r2SCAN": {"charge": 0, "about": "Some pairings beyond nearest neighbours, on the nearest pair's kinds of site, each relaxed once at its spin, with no search. A negative energy means that it's bound more strongly.", "pairings": [{"sites_apart_Å": 3.61, "energy_above_the_nearest_pair_eV": {"r2SCAN": 0.25}}, {"sites_apart_Å": 3.75, "energy_above_the_nearest_pair_eV": {"r2SCAN": 0.32}}, {"sites_apart_Å": 3.96, "energy_above_the_nearest_pair_eV": {"r2SCAN": 0.27}}, {"sites_apart_Å": 4.31, "energy_above_the_nearest_pair_eV": {"r2SCAN": 0.3}}, {"sites_apart_Å": 4.57, "energy_above_the_nearest_pair_eV": {"r2SCAN": 0.29}}, {"sites_apart_Å": 4.81, "energy_above_the_nearest_pair_eV": {"r2SCAN": 0.25}}, {"sites_apart_Å": 4.91, "energy_above_the_nearest_pair_eV": {"r2SCAN": 0.36}}, {"sites_apart_Å": 5.02, "energy_above_the_nearest_pair_eV": {"r2SCAN": 0.33}}]}}, "stable_charges_in_HSE06": [2, 1, 0], "charge_transition_levels": [{"transition": "(+2/+1)", "above_valence_band_eV": {"HSE06": 0.29, "PBE0": 0.68}, "below_conduction_band_in_HSE06_eV": 4.91}, {"transition": "(+1/0)", "above_valence_band_eV": {"HSE06": 0.53, "PBE0": 0.91, "r2SCAN": -0.02, "r2SCAN_in_the_large_cell": 0.01}, "below_conduction_band_in_HSE06_eV": 4.68}], "levels_at_or_just_beyond_an_edge_in_HSE06": [{"transition": "(0/-2)", "above_valence_band_eV": {"HSE06": 5.25, "PBE0": 5.66}, "below_conduction_band_in_HSE06_eV": -0.05, "below_conduction_band_in_PBE0_eV": 0.31}], "parts_alone": {"F_O": {"stable_charges_in_HSE06": [1, 0], "charge_transition_levels": [{"transition": "(+1/0)", "above_valence_band_eV": {"HSE06": 5.07, "PBE0": 5.48}, "below_conduction_band_in_HSE06_eV": 0.14}]}, "La_Zr": {"stable_charges_in_HSE06": [2, 1, 0, -1], "charge_transition_levels": [{"transition": "(+2/+1)", "above_valence_band_eV": {"HSE06": 0.28, "PBE0": 0.66}, "below_conduction_band_in_HSE06_eV": 4.93}, {"transition": "(+1/0)", "above_valence_band_eV": {"HSE06": 0.36, "PBE0": 0.74, "r2SCAN": -0.12, "r2SCAN_in_the_large_cell": -0.11}, "below_conduction_band_in_HSE06_eV": 4.85}, {"transition": "(0/-1)", "above_valence_band_eV": {"HSE06": 0.73, "PBE0": 1.11, "r2SCAN": 0.16, "r2SCAN_in_the_large_cell": 0.18}, "below_conduction_band_in_HSE06_eV": 4.47}]}}, "states": [{"method": "HSE06", "charge": 2, "stable_for_fermi_levels_eV": [0.0, 0.29], "net_spin_μB": 2, "structure": "One F lies on a 3-fold site of O, with 2 Zr at 2.10 to 2.25 Å, 1 La at 2.33 Å and 3 O at 2.45 to 2.69 Å. One La lies on a 7-fold site of Zr, with 1 F at 2.33 Å and 6 O at 2.35 to 2.44 Å. Those two atoms are 2.33 Å apart. Its largest moments, in μB, are 0.83 on O, 0.47 on O and 0.47 on O.", "energy_eV": {"HSE06": -2309.431}, "of_which_Kumagai_Oba_correction_eV": 0.408, "nearest_atoms": ["F -0.61 0.94 0.34", "La 0.61 -0.94 -0.34", "Zr -2.39 1.99 0.02", "Zr 0.23 1.54 2.34", "O 1.60 -2.38 1.22", "O -1.53 -1.81 -0.77", "O 1.89 -2.43 -1.64", "O -0.17 -0.03 -2.38", "O 2.29 0.41 -1.42", "O 1.74 0.39 1.36", "O -1.50 2.59 1.92", "O -1.05 3.37 -0.70", "O -0.93 -0.03 2.94", "O 1.32 3.01 1.04", "O -3.32 0.35 1.26", "O -2.94 0.48 -1.39", "O 3.87 -2.56 1.93", "O -3.40 -2.23 -1.64"], "next_state_found": {"method": "HSE06", "higher_by_eV": {"HSE06": 0.14}, "net_spin_μB": 2, "structure": "One F lies on a 3-fold site of O, with 2 Zr at 2.10 to 2.24 Å, 1 La at 2.32 Å and 3 O at 2.44 to 2.69 Å. One La lies on a 7-fold site of Zr, with 6 O at 2.29 to 2.43 Å and 1 F at 2.32 Å. Those two atoms are 2.32 Å apart. Its largest moments, in μB, are 0.79 on O, 0.49 on O, 0.46 on O and 0.11 on O."}}, {"method": "HSE06", "charge": 1, "stable_for_fermi_levels_eV": [0.29, 0.53], "net_spin_μB": 1, "structure": "One F lies on a 3-fold site of O, with 2 Zr at 2.10 to 2.25 Å, 1 La at 2.32 Å and 3 O at 2.45 to 2.68 Å. One La lies on a 7-fold site of Zr, with 6 O at 2.29 to 2.44 Å and 1 F at 2.32 Å. Those two atoms are 2.33 Å apart. Its largest moments, in μB, are 0.48 on O and 0.46 on O.", "energy_eV": {"HSE06": -2309.136}, "of_which_Kumagai_Oba_correction_eV": 0.137, "nearest_atoms": ["F -0.61 0.93 0.36", "La 0.61 -0.93 -0.36", "Zr -2.39 1.98 0.04", "Zr 0.27 1.50 2.35", "O 1.49 -2.39 1.17", "O -1.54 -1.83 -0.76", "O 1.89 -2.43 -1.64", "O -0.18 -0.04 -2.40", "O 2.29 0.41 -1.43", "O 1.77 0.35 1.36", "O -1.50 2.56 1.95", "O -1.06 3.35 -0.68", "O -0.93 -0.06 2.93", "O 1.33 2.98 1.04", "O -3.33 0.33 1.27", "O -2.94 0.46 -1.38", "O -3.40 -2.24 -1.63"], "next_state_found": {"method": "HSE06", "higher_by_eV": {"HSE06": 0.12}, "net_spin_μB": 1, "structure": "One F lies on a 3-fold site of O, with 2 Zr at 2.19 to 2.20 Å, 1 La at 2.45 Å and 7 O at 2.66 to 2.81 Å. One La lies on a 7-fold site of Zr, with 7 O at 2.25 to 3.16 Å and 1 F at 2.45 Å. Those two atoms are 2.45 Å apart. Its largest moments, in μB, are 0.68 on O and 0.25 on O."}}, {"method": "HSE06", "charge": 0, "stable_for_fermi_levels_eV": [0.53, 5.21], "net_spin_μB": 0, "structure": "One F lies on a 3-fold site of O, with 2 Zr at 2.19 Å, 1 La at 2.46 Å and 6 O at 2.64 to 2.79 Å. One La lies on a 7-fold site of Zr, with 6 O at 2.26 to 2.43 Å and 1 F at 2.46 Å. Those two atoms are 2.46 Å apart.", "energy_eV": {"HSE06": -2308.61}, "of_which_Kumagai_Oba_correction_eV": 0, "nearest_atoms": ["F -0.42 0.41 -1.08", "La 0.42 -0.41 1.08", "Zr -2.21 -0.84 -1.26", "Zr 1.00 1.96 -1.71", "O -1.48 -1.50 0.55", "O -0.76 1.39 1.76", "O 1.28 -1.95 2.55", "O 2.05 0.91 -0.12", "O 1.67 0.81 2.76", "O 1.69 -1.98 -0.29", "O 0.16 1.20 -3.53", "O -0.80 2.96 -1.92", "O -0.81 -2.19 -1.96", "O -2.72 0.72 -2.63", "O -3.13 0.80 0.01"], "next_state_found": {"method": "HSE06", "higher_by_eV": {"HSE06": 0.05}, "net_spin_μB": 0, "structure": "One F lies on a 3-fold site of O, with 2 Zr at 2.10 to 2.24 Å, 1 La at 2.34 Å and 3 O at 2.44 to 2.68 Å. One La lies on a 7-fold site of Zr, with 6 O at 2.24 to 2.43 Å and 1 F at 2.34 Å. Those two atoms are 2.34 Å apart."}}, {"method": "HSE06", "charge": -1, "stable_for_fermi_levels_eV": null, "net_spin_μB": 1, "structure": "One La lies on a 7-fold site of Zr, with 6 O at 2.22 to 2.46 Å and 1 F at 2.39 Å. One F lies between the sites, with 2 Zr at 2.21 to 2.46 Å, 1 La at 2.39 Å and 5 O at 2.44 to 2.80 Å. A 3-fold site of O is empty, 2.02 Å from the La and 1.37 Å from the F. Those two atoms are 2.39 Å apart. Its largest moments, in μB, are 0.29 on Zr, 0.25 on Zr and 0.12 on F.", "energy_eV": {"HSE06": -2302.655}, "of_which_Kumagai_Oba_correction_eV": 0.007}, {"method": "HSE06", "charge": -2, "stable_for_fermi_levels_eV": null, "net_spin_μB": 0, "structure": "One F lies 0.38 Å from a 3-fold site of O, with 2 Zr at 2.13 to 2.22 Å, 1 La at 2.44 Å and 4 O at 2.62 to 2.75 Å. One La lies on a 7-fold site of Zr, with 6 O at 2.27 to 2.43 Å and 1 F at 2.44 Å. Those two atoms are 2.44 Å apart.", "energy_eV": {"HSE06": -2298.102}, "of_which_Kumagai_Oba_correction_eV": 0.14}, {"method": "HSE06", "charge": -3, "stable_for_fermi_levels_eV": null, "net_spin_μB": 1, "structure": "One F lies 0.42 Å from a 3-fold site of O, with 2 Zr at 2.17 to 2.20 Å, 1 La at 2.43 Å and 4 O at 2.61 to 2.74 Å. One La lies on a 7-fold site of Zr, with 6 O at 2.26 to 2.45 Å and 1 F at 2.43 Å. Those two atoms are 2.43 Å apart. Its largest moments, in μB, are 0.25 on Zr and 0.22 on Zr.", "energy_eV": {"HSE06": -2292.674}, "of_which_Kumagai_Oba_correction_eV": 0.402}, {"method": "HSE06", "charge": -4, "stable_for_fermi_levels_eV": null, "net_spin_μB": 0, "structure": "One F lies 0.44 Å from a 3-fold site of O, with 2 Zr at 2.19 to 2.21 Å, 1 La at 2.42 Å and 5 O at 2.59 to 2.81 Å. One La lies on a 7-fold site of Zr, with 6 O at 2.26 to 2.46 Å and 1 F at 2.42 Å. Those two atoms are 2.42 Å apart.", "energy_eV": {"HSE06": -2287.16}, "of_which_Kumagai_Oba_correction_eV": 0.785}], "search": {"charges_tried": [-6, -5, -4, -3, -2, -1, 0, 1, 2], "r2SCAN_relaxations_in_the_small_cell": 466, "r2SCAN_relaxations_in_the_main_cell": 40, "HSE06_relaxations": 25}, "host_crystal": {"lattice": "relaxed in r²SCAN", "primitive_cell_Å": ["5.1540 0.0000 -0.0098", "0.0000 5.2256 0.0000", "-0.8618 0.0000 5.2606"], "atoms_Å": ["Zr 0.9036 0.2201 1.5249", "Zr 3.3885 5.0055 3.7259", "Zr 3.8195 2.8328 1.0956", "Zr 0.4727 2.3927 4.1552", "O -0.1904 3.8812 2.7459", "O 4.4826 1.3444 2.5049", "O 4.0516 1.2684 5.1352", "O 0.2405 3.9572 0.1156", "O 1.6574 0.8734 3.4432", "O 2.6348 4.3522 1.8076", "O 2.2039 3.4861 4.4379", "O 2.0883 1.7394 0.8129"], "static_permittivity_in_r2SCAN_xx_yy_zz": [22.5, 21.0, 16.8], "supercells": {"small": {"atoms": 72, "nearest_image_Å": 9.6}, "main": {"atoms": 144, "nearest_image_Å": 12.5, "matrix": [[-1, -2, -1], [1, -2, 1], [-2, 1, 1]], "k_point": [0.23, -0.23, 0.208]}, "large": {"atoms": 288, "nearest_image_Å": 16}}}, "notes_on_the_results": {"notes_with_values_in_HSE06_unless_they_name_another_method": ["F_O–La_Zr(+2) has a state in which atoms of the host have joined or left their sites to take the further holes, which isn't counted. It would lie under the less positive charges for a Fermi level below 0.69 eV. The state that is given lies 0.56 eV above it.", "La_Zr(+1) has a state in which atoms of the host have joined or left their sites to take the further holes, which isn't counted. It would lie under the less positive charges for a Fermi level below 1.02 eV. The state that is given lies 0.96 eV above it.", "La_Zr(+2) has a state in which atoms of the host have joined or left their sites to take the further holes, which isn't counted. It would lie under the less positive charges for a Fermi level below 0.73 eV. The state that is given lies 0.82 eV above it.", "In HSE06 the host traps a hole by itself, 0.17 eV from the band's edge, so a further one that a defect holds no more than 0.05 eV deeper isn't counted."]}, "run_times": ["search of many r²SCAN relaxations, four at a time, in the small cell, 12 runs (72 atoms): 510 to 1,704 s each on 16 vCPUs (AMD EPYC).", "r²SCAN relaxation, in the main cell, 49 runs: 39 to 543 s each on 8 vCPUs (AMD EPYC).", "HSE06 band edges, in the primitive cell (12 atoms): 15 s on 32 vCPUs (AMD EPYC).", "r²SCAN band edges, in the primitive cell, 2 runs (12 atoms): 4 to 33 s each on 32 vCPUs (AMD EPYC).", "HSE06 relaxation, in the main cell, 26 runs: 6 to 44 s each on one H100.", "r²SCAN relaxation, in the large cell, 5 runs: 4 to 9 s each on one H100.", "PBE0 relaxation, in the main cell, 6 runs: 5 to 10 s each on one H100.", "PBE0 band edges, in the primitive cell (12 atoms): 13 s on 32 vCPUs (AMD EPYC)."]}